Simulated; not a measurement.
{"formula": "Sr2RuO4", "space_group": "I4/mmm", "property": "relaxed structure and ground state", "method": {"name": "r²SCAN", "program": "VASP 6.6.1", "in_general": "The crystal is relaxed with density functional theory in VASP, a plane-wave PAW code, using r²SCAN, a meta-GGA functional, with spin. DFT starts from a learned potential's guess (PET-MAD or PET-OMat) where that lies near the starting structure, and from the starting structure too where the guess goes far. A few collinear magnetic orders are tried wherever a moment survives, and the relaxation keeps the starting symmetry unless such an order lowers it. All this is at 0 K, for perfectly ordered crystals, without zero-point energy, spin–orbit coupling, a Hubbard U or long-range dispersion forces. VASP gives the energies, forces and stresses, and our own optimiser moves the atoms and the cell, with the stress corrected for the finite cutoff.", "caveats": ["The ground state's runs didn't search the filling of the open d or f shell, so a state of lower energy, perhaps with a gap, may have been missed."]}, "caution": "Some of these results are doubtful; see the notes after them.", "values": {"volume_Å3_per_atom": 13.73, "density_g_per_cm3": 5.88, "formation_energy_eV_per_atom": -2.363, "cohesive_energy_eV_per_atom": 5.38, "band_gap_eV": 0.0, "magnetic_order": "ferromagnetic", "net_spin_moment_μB_per_formula_unit": 2.0, "largest_atomic_spin_moment_μB": 1.1}, "structure": {"cell": {"a": 3.895, "c": 12.665}, "sites": [["Sr", "4e", 0, 0, 0.3542], ["Ru", "2a", 0, 0, 0], ["O", "4c", 0, 0.5, 0], ["O", "4e", 0, 0, 0.1618]], "relaxed_in": "r²SCAN", "starting_structure": "a measured one from the Crystallography Open Database", "before_relaxation": {"space_group": "I4/mmm", "cell": {"a": 3.871, "c": 12.702}, "sites": [["Sr", "4e", 0, 0, 0.3538], ["Ru", "2a", 0, 0, 0], ["O", "4c", 0, 0.5, 0], ["O", "4e", 0, 0, 0.163]]}}, "measured": ["Measured at an unlisted temperature: a = 3.871 Å and c = 12.702 Å (Miwa et al., Journal of the European Ceramic Society, 2007; COD 1542588). The relaxed volume is 0.9% larger. In the measured cell, the relaxed fractional coordinates put every atom within 0.02 Å of its measured place."], "notes_on_the_results": {"notes": ["Relaxed Sr₂RuO₄: space group I4/mmm, 7 atoms in the primitive cell, 13.73 Å³ per atom, 5.88 g/cm³", "Neighbours: Sr has 9 O (1 at 2.44, 4 at 2.68 and 4 at 2.76 Å). Ru has 6 O (4 at 1.95 and 2 at 2.05 Å) [RuO₆ octahedron]. O1 has 2 Ru at 1.95 Å (180° apart) and 4 Sr at 2.68 Å. O2 has 1 Ru at 2.05 Å and 5 Sr (1 at 2.44 and 4 at 2.76 Å). The shortest Sr–Ru distance is 3.32 Å, Sr–Sr 3.69 Å and Ru–Ru 3.90 Å.", "Formation energy: −2.363 eV per atom, from fcc Sr (space group Fm-3m, ferromagnetic in r²SCAN, unlike the real metal; the moments lower it by about 8 meV per atom), hcp Ru (space group P6_3/mmc) and O₂ molecules.", "Magnetism: undecided, since the lowest states are too close to rank with confidence. One has opposed spins and no net moment, and the results here are for another, which is ferromagnetic, with a net moment of 2.00 μB per formula unit (μ₀M = 0.243 T). The pairs that O bridges at over 140° are Ru–O–Ru at 3.90 Å (180°). The moments within atomic spheres, whose radii are about 0.4 of each atom's shortest bond and so grow with it, are Ru 1.10, O1 0.20, O2 0.04 μB.", "This is the lowest state found from six collinear starts. On the structure relaxed from parallel spins, rougher runs with fewer k-points give the states these energies in meV per Ru, by the share of Ru–Ru pairs that are opposed: parallel, 0; none at 3.89 Å and all at 6.91 Å, +1.6; 1/4 at 3.89 Å and 1/4 at 6.91 Å, +11.3; half at 3.89 Å and half at 6.91 Å, +47; all at 3.89 Å and half at 6.91 Å (0.7 μB on Ru), +149. With the full k-points, and relaxed only where that promised a gain, the best other state lies 2.3 meV per Ru higher. The list leaves out the state without moments, which lies at +197.", "The Ru ions lie on a symmetry axis with their d level partly filled, and no run started from a Jahn–Teller distortion that alternates from ion to ion. So r²SCAN could have missed a gap that needs such a distortion, or an order of the orbitals or charges.", "Band gap (r²SCAN): none, so it is a metal. Its electrons could fill whole bands, but these overlap the next by at least 1.69 eV. The density of states at the Fermi level, averaged over about 0.1 eV, is 0.23 per eV per atom. Its spin polarisation is 99%, in favour of the minority spin. It is a half-metal: the majority spin has a gap of 0.26 eV, with the Fermi level 0.18 eV above the gap's lower edge."]}, "run_times": {"this_calculation": ["VASP, r²SCAN single point, 10 runs: from 52 s (7 atoms, 147 k-points, light settings) to 11 min (14 atoms, 64 k-points, spin-polarised, light settings) on 4 vCPUs, summing to 38 min.", "VASP, r²SCAN single point, 4 runs (spin-polarised): from 2.6 min (14 atoms, 100 k-points, light settings) to 26 min (28 atoms, 144 k-points) on 16 vCPUs, summing to 46 min.", "The learned potential PET-OMat, finite-difference Hessian to precondition DFT's relaxation, 3 runs: from 7 s (7 atoms) to 14 s (28 atoms) on 4 vCPUs (AMD EPYC), summing to 30 s.", "VASP, r²SCAN relaxation, 2 runs (7 atoms, spin-polarised): 1.9 min (243 k-points, 3 steps) and 2.4 min (576 k-points, 2 steps) on 16 vCPUs (AMD EPYC).", "VASP, r²SCAN relaxation (28 atoms, 60 k-points, spin-polarised, 4 steps): 33 min on 32 vCPUs (AMD EPYC).", "VASP, r²SCAN single point with band energies (7 atoms, 576 k-points, bands at 159 k-points, spin-polarised): 3.0 min on 16 vCPUs (AMD EPYC).", "Together these used 34 vCPU-hours."]}}